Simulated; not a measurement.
{"formula": "C2H4N2O2", "space_group": "P2_1/c", "property": "relaxed structure and formation energy", "method": {"name": "r²SCAN+rVV10", "program": "dft", "known_error": "On molecular and organic crystals with hydrogen in our tests, none with a Hubbard U, it put 14 formation energies 0.1 eV per atom below their measured enthalpies, and made volumes 5% too small, on average. Its competing phases and elements may have used any of our builds. Put on one zero, their energies agreed within 0.13 meV per atom in nine of ten, but about one magnetic run in fifty ended in another state."}, "notes": ["The hull is built from a list of measured and predicted phases of these elements, in the same method. Most of those were relaxed by a learned potential and then loosely by DFT, which in a few left the potential's cell as it was.", "The formation energy leaves out zero-point energy, which matters with so much hydrogen, and in our tests those of compounds rich in N–H bonds lay 0.06 to 0.19 eV per atom below their measured enthalpies.", "The cohesive energy is relative to free atoms, and not to free molecules.", "An organic compound can lie far above the hull and still keep, since its bonds change only over high barriers.", "The groups are judged by their atoms' distances, and leave out bonds to metals.", "A label such as C1 counts that element's sites, in the structure's order.", "The formation energy is relative to graphite, H₂ molecules, O₂ molecules and N₂ molecules.", "In a crystal of molecules, the gap in r²SCAN+rVV10 was typically 35 to 45% narrower than by G₀W₀ in our tests."], "structure": {"cell": {"a": 5.34, "b": 10.108, "c": 6.508, "beta": 96.14}, "sites": [["C", "4e", 0.1264, 0.1691, 0.1021], ["C", "4e", 0.3215, 0.0906, 0.1897], ["H", "4e", -0.038, 0.1179, 0.0289], ["H", "4e", 0.0425, 0.657, 0.9805], ["H", "4e", 0.2574, 0.1447, 0.6582], ["H", "4e", 0.3125, -0.0158, 0.189], ["O", "4e", 0.2914, 0.5618, 0.1391], ["O", "4e", 0.4268, 0.7363, 0.6945], ["N", "4e", 0.1115, 0.2016, 0.5974], ["N", "4e", 0.4602, 0.6414, 0.2122]], "relaxed_in": "r²SCAN+rVV10", "before_relaxation": {"source": "a measured one from the Crystallography Open Database", "space_group": "P2_1/c", "cell": {"a": 5.546, "b": 10.306, "c": 6.87, "beta": 100.13}, "sites": [["C", "4e", 0.1383, 0.1733, 0.0997], ["C", "4e", 0.328, 0.0958, 0.1851], ["H", "4e", 0.002, 0.128, 0.039], ["H", "4e", 0.011, 0.6611, 0.966], ["H", "4e", 0.246, 0.15, 0.646], ["H", "4e", 0.312, 0.009, 0.183], ["O", "4e", 0.2874, 0.5659, 0.1466], ["O", "4e", 0.419, 0.7367, 0.7001], ["N", "4e", 0.1251, 0.2013, 0.594], ["N", "4e", 0.4537, 0.6442, 0.2181]]}}, "values": {"formation_energy_eV_per_atom": -0.229, "energy_above_hull_meV_per_atom": 459, "cohesive_energy_eV_per_atom": 4.23, "band_gap_eV": 2.43, "gap_is_direct": false, "least_direct_gap_eV": 2.51, "density_g_per_cm3": 1.68, "volume_Å3_per_atom": 8.73, "magnetic_order": "none", "covalent_groups_of_non_metals_per_formula_unit": {"C2H4N2O2": 1}, "dimensions_of_bonding": 0, "is_polar": false, "nearest_neighbours_Å": {"H–N": 1.01, "C–H": 1.08, "O–N": 1.25}, "neighbours": {"C1 and C2": "1 H at 1.08 Å, 1 N at 1.31 to 1.37 Å and 1 C at 1.38 Å (N–C–C 123 to 129°)", "H1 and H4": "1 C at 1.08 Å", "H2": "1 N at 1.02 Å, facing 1 O at 1.86 Å (N–H···O 172°)", "H3": "1 N at 1.01 Å, facing 1 O at 2.07 Å (N–H···O 119°)", "O1 and O2": "1 N at 1.25 to 1.26 Å", "N1": "2 H at 1.01 and 1.02 Å (119° apart) and 1 C at 1.31 Å", "N2": "2 O at 1.25 and 1.26 Å and 1 C at 1.37 Å"}, "lowest_mixture_of_other_formulas": [{"formula": "NH4HCO3", "space_group": "Pccn", "share_of_atoms": 0.5, "formation_energy_eV_per_atom": -0.965, "structure_is_from": "the Materials Project"}, {"formula": "NH4CH2O2N", "space_group": "Ibam", "share_of_atoms": 0.275, "formation_energy_eV_per_atom": -0.731, "structure_is_from": "the Materials Project"}, {"formula": "C", "share_of_atoms": 0.125}, {"formula": "N2", "space_group": "P4_2/mnm", "share_of_atoms": 0.1, "formation_energy_eV_per_atom": -0.047, "structure_is_from": "the Materials Project"}], "energy_above_that_mixture_meV_per_atom": 459}, "measured": ["Measured at an unlisted temperature: a = 5.546 Å, b = 10.306 Å, c = 6.870 Å and β = 100.13° (Evans and Gilardi, Acta Crystallographica E, 2001; COD 2200734). The relaxed volume is 9.6% smaller. In the measured cell, the relaxed fractional coordinates put every atom but H within 0.09 Å of its measured place, and every H within 0.26 Å. A measured place of H is often rough, above all where it was found with X-rays, which hardly see H and put it too near the atom that it is bonded to.", "Measured: volume 9.66 Å³/atom (293 K, diffraction)."], "notes_on_the_results": {"notes": ["DFT reaches this structure both by itself and after a learned potential has taken the relaxation's first steps. No distortion of lower symmetry was looked for, except any that an order of spins or orbitals brings, so the crystal may be unstable against one.", "Its volume ends 10% smaller than in the measured structure from which it began. The calculation leaves out thermal and zero-point expansion.", "The strongest bonds, judged by their lengths, form separate C₂H₄O₂N₂ groups, and the shortest contact between those is H–O at 1.86 Å. Between atoms other than H it is O–N at 2.83 Å.", "Another structure of this formula, a measured one (COD 2311095) in space group P2_1/c too, made of separate C₂H₄O₂N₂ molecules whose atoms are bonded differently, lies 227 meV per atom below the crystal. That structure has a formation energy of −0.456 eV per atom and 8.6 Å³ per atom, and is listed with 20 atoms in its primitive cell. On its own mesh of k-points, that structure's gap is 3.9 eV in r²SCAN+rVV10.", "The relaxed crystal is itself among the listed phases, and the Materials Project or the COD lists a sample in its space group.", "No moments survive from a start with parallel spins.", "The band gap is indirect, from a point near k = (0.11, 0, 0.11) to the zone-boundary point k = (0.5, 0, 0). The least direct gap lies at a point near k = (0.49, 0, 0.08). Here k is in the reciprocal axes of the conventional cell."]}, "run_times": {"relaxation_and_ground_state": ["The learned potential PET-MAD, first guess at the structure, which DFT may not use (40 atoms): 14 s on 4 vCPUs (AMD EPYC).", "r²SCAN+rVV10 single point, 2 runs (40 atoms, 24 k-points, spin-polarised): 10 to 13 s each on 16 vCPUs (Intel Xeon).", "r²SCAN+rVV10 relaxation, 5 runs (40 atoms): from 9 s (36 k-points, 2 steps) to 23 s (24 k-points, 14 steps) on 16 vCPUs (Intel Xeon), summing to 85 s.", "r²SCAN+rVV10 single point with band energies, 3 runs (40 atoms, 36 k-points): from 10 s (bands at 20 k-points) to 30 s (bands at 93 k-points) on 16 vCPUs (Intel Xeon), summing to 57 s.", "Together these used 45 vCPU-minutes."]}}